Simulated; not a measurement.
{"formula": "La2NCl3", "space_group": "Ibam", "property": "surface energy and band edges", "of": {"face": "(0 1 0)", "termination": "Cl, with La at 1.43 Å beneath it as cut"}, "method": {"name": "r²SCAN on a slab, with HSE06 for the band edges that are marked so", "program": "dft", "known_error": "In our tests on ten faces, ionisation energies were on average 0.4 eV off in HSE06 and 0.8 in r²SCAN, and up to 1.1 and 1.7 too low (MgO), and seven faces' affinities 0.3 and 0.4 eV off on average, and up to 0.9 and 1.2; the surface energy is untested."}, "notes": ["The cut breaks 9.3 La–Cl (3.04 Å) bonds per nm², for the two new faces together.", "The slab is bare and stoichiometric. A learned potential (PET-OMat) chose its cut and starting positions, from which r²SCAN relaxed it, with its middle held. A reconstruction may have been missed.", "The remaining notes are on the crystal's structure and ground state.", "The gap of a halide in r²SCAN is typically 25 to 35% too narrow, by our tests."], "caution": "The crystal's structure or ground state is in some doubt; see the notes after the results.", "structure": {"cell": {"a": 6.946, "b": 13.829, "c": 6.171}, "sites": [["La", "8j", 0.177, 0.0937, 0], ["N", "4a", 0, 0, 0.25], ["Cl", "4b", 0.5, 0, 0.25], ["Cl", "8j", 0.1886, 0.8031, 0]], "relaxed_in": "r²SCAN", "starting_structure": "a calculated one from the Materials Project", "slab": {"atoms": 36, "thickness_A": 20.7, "surface_cell": {"a": 6.17, "b": 6.95, "gamma": 90.0}}}, "values": {"surface_energy_J_per_m2": 0.31, "ionisation_energy_eV": 6.44, "electron_affinity_eV": 2.67, "ionisation_energy_hse06_eV": 6.94, "electron_affinity_hse06_eV": 2.47, "gap_at_face_eV": 3.77, "tensile_surface_stress_averaged_over_directions_N_per_m": 0.9, "outer_atoms_move_out_from_slab_middle_A": {"Cl": 0.02}}, "ground_state": {"method": "r²SCAN", "program": "dft", "energy_above_hull_meV_per_atom": 0, "magnetic_order": "none"}, "notes_on_the_results": {"notes": ["The remaining notes are on the crystal's structure and ground state.", "Learned potentials relaxed some other structures of this formula and put them higher, and DFT didn't calculate them, so one may still be lower."]}, "run_times": {"this_property": ["The learned potential PET-OMat, first guess at the structure, which DFT may not use (12 atoms): 8 s on 4 vCPUs (AMD EPYC).", "The learned potential PET-OMat, screening and relaxations of candidate slabs, 3 runs (at most 128 atoms): from 29 s (1 face) to 5.8 min (12 faces) on 16 vCPUs, summing to 7.7 min.", "r²SCAN relaxation in a fixed cell, 6 runs (cell with vacuum): from 11 s (36 atoms, 9 k-points, 2 steps) to 19 s (36 atoms, 6 k-points, 6 steps) on 16 vCPUs (AMD EPYC), summing to 90 s.", "r²SCAN single point, 8 runs: from 12 s (12 atoms, 48 k-points) to 30 s (24 atoms, 12 k-points, cell with vacuum) on 4 vCPUs (AMD EPYC), summing to 2.5 min.", "r²SCAN single point, 4 runs (cell with vacuum): from 11 s (24 atoms, 9 k-points) to 16 s (36 atoms, 12 k-points) on 16 vCPUs (AMD EPYC), summing to 53 s.", "r²SCAN single point with band energies, 3 runs (36 atoms, cell with vacuum): from 27 s (12 k-points, bands at 16 k-points) to 44 s (12 k-points, bands at 20 k-points) on 16 vCPUs (AMD EPYC), summing to 1.8 min.", "r²SCAN single point with band energies, 2 runs (12 atoms, bands at 1 k-point): 5 s (16 k-points) and 7 s (32 k-points) on 4 vCPUs (AMD EPYC).", "HSE06 single point with band energies (12 atoms, 16 k-points, bands at 2 k-points): 12 s on 16 vCPUs (AMD EPYC).", "HSE06 single point, 3 runs (24 atoms, 4 k-points, cell with vacuum): 27 to 41 s each on 16 vCPUs, summing to 1.7 min.", "Together these used 3.9 vCPU-hours.", "These runs were for 3 cuts of its faces together."]}}